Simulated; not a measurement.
{"material": "amorphous Sb₃₆Ge₁₀Te₅₄", "nominal_atomic_percent": {"Ge": 10.0, "Sb": 36.0, "Te": 54.0}, "how_its_cells_were_made": "A learned potential (a NEP) cooled 6 melts of about 100 atoms (starting temperature 1200 K) at 2.1 K/ps, under 0.3 GPa, and another, PET-MAD, annealed them. VASP, in r²SCAN+rVV10 without spin, then relaxed each glass's atoms and volume at 0 K. The melts were cooled under a load, which was chosen to bring six trial glasses near their measured densities. So fast a quench leaves more disorder than a real glass has, and the composition may really crystallise or unmix.", "remarks": ["Some of these results are doubtful; see the notes after them."], "cell": "Number 4 of 5. One cell's values scatter about the glass's.", "atoms_in_the_cell": {"Ge": 10, "Sb": 36, "Te": 54}, "structure": {"method": "A learned potential's quench, last relaxed in r²SCAN+rVV10 by our DFT code.", "cubic_cell_side_angstrom": 15.092, "positions_angstrom": {"Ge": [[10.69, 5.71, 10.09], [3.56, 0.05, 4.64], [10.56, 9.38, 1.25], [11.97, 10.51, 6.28], [6.28, 2.79, 10.52], [7.18, 9.79, 13.55], [1.31, 9.98, 5.96], [1.69, 4.08, 1.02], [4.87, 11.54, 6.9], [10.62, 9.19, 7.95]], "Sb": [[13.85, 6.67, 0.69], [5.37, 6.67, 12.71], [9.77, 0.69, 2.98], [4.42, 0.17, 0.75], [3.82, 14.48, 9.69], [7.59, 14.85, 8.5], [3.52, 11.26, 14.61], [1.01, 3.1, 6.13], [12.76, 12.28, 14.35], [1.84, 6.97, 3.6], [8.37, 6.52, 11.53], [9.64, 12.37, 10.93], [5.3, 7.84, 6.61], [9.86, 7.2, 14.03], [9.9, 3.78, 5.43], [1.28, 10.79, 8.55], [7.06, 6.51, 8.68], [13.71, 3.38, 10.07], [6.05, 4.31, 14.21], [10.1, 12.41, 5.65], [1.62, 1.47, 8.42], [5.48, 3.91, 5.47], [11.19, 0.93, 12.77], [14.54, 13.91, 6.3], [0.3, 14.88, 12.22], [13.36, 9.59, 3.95], [8.33, 13.7, 14.39], [2.9, 7.27, 14.56], [9.07, 8.24, 4.94], [5.69, 11.62, 2.98], [13.64, 4.26, 7.16], [1.99, 2.2, 12.76], [9.79, 4.48, 1.79], [2.08, 7.46, 10.59], [11.67, 2.2, 7.11], [13.77, 10.08, 11.31]], "Te": [[8.47, 2.12, 0.87], [4.9, 5.25, 10.26], [7.5, 9.3, 10.9], [4.5, 1.53, 6.75], [8.77, 10.36, 3.15], [1.5, 3.79, 10.08], [9.61, 11.26, 13.85], [12.11, 11.54, 2.03], [6.77, 6.76, 4.3], [6.09, 12.49, 9.15], [3.23, 12.96, 2.02], [0.22, 13.46, 14.73], [0.26, 11.75, 4.3], [12.12, 14.29, 4.82], [7.6, 6.29, 0.53], [1.82, 9.33, 12.67], [13.42, 11.76, 8.09], [10.53, 3.04, 9.64], [0.67, 5.21, 13.93], [7.45, 3.95, 7.57], [1.69, 1.45, 0.58], [8.12, 14.94, 11.27], [8.1, 3.52, 12.4], [3.88, 5.35, 1.68], [7.25, 13.83, 1.91], [13.62, 2.13, 13.27], [4.82, 1.75, 2.98], [3.45, 9.46, 4.53], [0.67, 0.94, 4.41], [11.31, 4.77, 14.48], [14.95, 4.75, 2.82], [8.18, 1.55, 5.16], [0.73, 8.65, 1.55], [14.16, 0.39, 8.95], [12.96, 5.84, 11.4], [2.4, 12.92, 11.46], [11.06, 6.62, 7.61], [14.96, 7.73, 5.75], [14.72, 8.28, 9.3], [10.18, 13.71, 8.22], [11.59, 7.33, 2.88], [3.74, 9.16, 9.01], [3.49, 5.65, 6.54], [11.02, 9.52, 10.58], [6.1, 13.24, 5.23], [4.82, 9.12, 0.75], [2.65, 13.14, 7.23], [12.91, 8.76, 13.7], [5.83, 12.14, 13.15], [12.16, 13.68, 11.44], [11.77, 2.75, 3.31], [8.11, 9.87, 7.18], [11.18, 14.58, 0.17], [4.62, 1.26, 12.24]]}}, "density": {"method": "The volume that VASP's r²SCAN+rVV10 gave after the learned potential's quench.", "known_error": "It was about 4% under the measured density in 32 chalcogenide glasses and films.", "g_per_cm3": 5.8}, "thermal_conductivity": {"method": "Calculated by the harmonic theory of Allen and Feldman, in r²SCAN+rVV10 without spin, by our plane-wave PAW DFT code. That relaxed the cell's atoms again at its volume, to 0.003 eV/Å, and found its force constants by perturbation theory, at 300 eV and Γ. They were interpolated to 4×4×4 wavevectors. The long-ranged forces of the Born charges are left out in this cell, where the filled and empty levels at that k-point, which may be a defect's, lie within 0.5 eV, and the levels there are smeared by 0.05 eV. A mode's diffusivity sums its couplings to the others by the heat flux, and we gave that sum's delta function a Gaussian's standard deviation of 0.28 meV, which is four spacings of the lower half of the modes. The modes have Bose–Einstein statistics, and the structure is frozen at every temperature. Anharmonicity, the long free paths of sound waves, any electrons' heat and a film's interfaces are left out.", "known_error": "It usually reads low, and it failed its check on changes. For about 35 chalcogenide glasses and films at room temperature, it gave a median of about 0.75 of the measured value, and 0.6 to 1.15 for eight in ten. Most bulk selenides read about 0.7, as did Ge₂Sb₂Te₅, the best-measured film, while one laboratory's films and two Te-rich glasses mostly read high. It followed the changes among bulk Ge–Ga–Se glasses, but among like tellurides it did worse than assuming none. Other temperatures are unchecked, and many such glasses soften or crystallise below 600 K.", "at_300_k_w_per_m_k": 0.155, "along_x_y_and_z_at_300_k_w_per_m_k": [0.16, 0.145, 0.16], "by_temperature_w_per_m_k": {"100 K": 0.145, "150 K": 0.151, "200 K": 0.154, "250 K": 0.155, "300 K": 0.155, "400 K": 0.156, "500 K": 0.156, "600 K": 0.156}}, "notes_on_the_results": {"remarks": ["5 of the 6 melts showed Bragg peaks at first, and ended amorphous only when cooled again, faster.", "1 of the 6 melts ended with crystallites or stacked layers, and is left out."]}, "run_times": ["r²SCAN+rVV10 relaxation, perturbation theory and Allen–Feldman sums in our DFT code (100 atoms): 3,332 s on 16 vCPUs (AMD EPYC)."]}